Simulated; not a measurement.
{"formula": "Sc2Mn17C2", "space_group": "C2/m", "property": "magnetic ground state among collinear orders", "method": {"name": "r²SCAN", "program": "dft", "known_error": "On metals of V to Ni other than oxides and halides in our tests, it told rightly whether a magnet has a net moment or is an antiferromagnet in 82 of 96, made strong magnets' net moments 14% too large on average, and gave moments to 13 of 22 that have no magnetic order. Its competing phases and elements may have used any of our builds. Put on one zero, their energies agreed within 0.13 meV per atom in nine of ten, but about one magnetic run in fifty ended in another state."}, "notes": ["The moments are spins alone, and a site's is that within a sphere whose radius is about 0.4 of its atom's shortest bond.", "A label such as Mn1 counts that element's sites, in the structure's order.", "The polarisation is averaged over about 0.1 eV.", "Moments that are too large can reverse the polarisation's sign, as they do in iron.", "In our tests r²SCAN made most magnetic metals' net moments too large, a few by over half. A weak moment can be several times too large, and even a large one may not be real.", "r²SCAN's large moments on Mn made several metals' volumes over 5% too large in our tests."], "caution": "Some of these results are doubtful; see the notes after them.", "structure": {"cell": {"a": 10.144, "b": 8.686, "c": 6.757, "beta": 100.19}, "sites": [["Sc", "4i", 0.3257, 0, 0.1523], ["Mn", "2a", 0, 0, 0], ["Mn", "4f", 0.25, 0.25, 0.5], ["Mn", "4h", 0, 0.2913, 0.5], ["Mn", "4i", 0.106, 0, 0.416], ["Mn", "4i", 0.3644, 0, 0.6565], ["Mn", "8j", 0.1029, 0.2494, 0.1576], ["Mn", "8j", 0.1401, 0.1423, 0.7861], ["C", "4e", 0.25, 0.25, 0]], "relaxed_in": "r²SCAN", "starting_structure": "a calculated one from the Alexandria database"}, "values": {"magnetic_order": "ferrimagnetic", "kind_of_order_is_decided_in_this_method": true, "net_moment_μB_per_formula_unit": 9.71, "magnetisation_T": 0.39, "site_moments_μB": {"Mn1": -3.33, "Mn2": -3.19, "Mn3": 3.35, "Mn4": 3.55, "Mn5": -3.62, "Mn6": [2.91, 2.88], "Mn7": [2.47, -2.23], "C": -0.11}, "spin_polarisation_at_fermi_level_percent": 21, "list_of_orders": [{"order": "the ground state's order (spins opposed in all of the Mn7–Mn7 pairs at 2.47 Å, all of the Mn5–Mn6 pairs at 2.51 Å and half of the Mn3–Mn7 pairs at 2.54 Å)", "energy_meV_per_magnetic_atom": -347}, {"order": "spins opposed in none of the Mn7–Mn7 pairs at 2.47 Å, all of the Mn5–Mn6 pairs at 2.51 Å and all of the Mn3–Mn7 pairs at 2.54 Å", "energy_meV_per_magnetic_atom": -302}, {"order": "spins opposed in none of the Mn7–Mn7 pairs at 2.47 Å, all of the Mn5–Mn6 pairs at 2.51 Å and none of the Mn3–Mn7 pairs at 2.54 Å", "energy_meV_per_magnetic_atom": -287}, {"order": "parallel spins", "energy_meV_per_magnetic_atom": 0}]}, "ground_state": {"method": "r²SCAN", "program": "dft", "energy_above_hull_meV_per_atom": 77}, "notes_on_the_results": {"notes": ["By their coarse meshes of k-points, the list's energies can be several meV off.", "Spins are opposed in all of the Mn7–Mn7 pairs at 2.47 Å and in all of the Mn5–Mn6 pairs at 2.51 Å.", "This is the lowest state found from 121 collinear starts. The list's distances and energies, per Mn, are from rougher runs with fewer k-points, on one structure close to the final one. With the two compared states relaxed and with the full k-points, this state lies 80 meV per Mn below the state that parallel spins led to. Some spins of a parallel start turned over by themselves, so there is no relaxed parallel state to compare with. The list leaves out further states, from −279 up.", "By our own fit to the orders' energies, the couplings compete. So a non-collinear order, which this search leaves out, is likely to be lower.", "In its magnetic order, a distortion shifts atoms by up to 0.08 Å, which is averaged out in the structure that is given."]}}